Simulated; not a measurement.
{"formula": "Ba4La3F17", "space_group": "P1", "property": "point defect", "of": {"defect": "Ba on La's site", "site": ["La", "1a", 0.3387, 0.2129, 0.9074]}, "method": {"name": "DD-RSH-CAM supercell at one k-point, with the atoms held where r²SCAN left them after a search in PBEsol, and corrected for its size", "program": "VASP 6.6.1, with our DFT code for the band gap and the permittivities, and pydefect 0.10.1 for the correction"}, "notes": ["VASP then ran DD-RSH-CAM on four of the defect's structures and on the perfect cell, with the atoms held. Those are the states that were stable in r²SCAN or might become so, and the hybrid hasn't tested any other charge. The valence-band top is the perfect cell's highest level, moved by r²SCAN's step from its k-point to the true top, and the gap of 11.5 eV is DD-RSH-CAM's by our DFT code. DD-RSH-CAM's share of exact exchange falls from 100% at short range to 40% at long range, which is the inverse of the crystal's electronic permittivity, and is half way between at 0.3 Å.", "This Ba has no valence electron left to give once the defect's charge is −1, so at +1 the further holes are on the host's atoms. Only the nearest neighbours are listed, so longer bonds may be left out.", "The remaining notes are on the crystal's structure and ground state.", "The gap of a halide in r²SCAN is typically 25 to 35% too narrow, by our tests."], "caution": "Some of these results are doubtful; see the notes after them.", "structure": {"cell": {"a": 9.575, "b": 9.58, "c": 9.618, "alpha": 73.19, "beta": 72.69, "gamma": 72.92}, "sites": [["Ba", "1a", 0, 0, 0], ["Ba", "1a", 0.0385, 0.6337, 0.7905], ["Ba", "1a", 0.4296, 0.8388, 0.6953], ["Ba", "1a", 0.4717, 0.473, 0.4725], ["Ba", "1a", 0.6248, 0.7884, 0.0478], ["Ba", "1a", 0.6755, 0.4254, 0.8497], ["Ba", "1a", 0.7802, 0.0441, 0.6344], ["Ba", "1a", 0.8422, 0.6804, 0.425], ["La", "1a", 0.1157, 0.2763, 0.5822], ["La", "1a", 0.1969, 0.8938, 0.3498], ["La", "1a", 0.2624, 0.5638, 0.1227], ["La", "1a", 0.3387, 0.2129, 0.9074], ["La", "1a", 0.5791, 0.1249, 0.2713], ["La", "1a", 0.9097, 0.3534, 0.1942], ["F", "1a", 0.0092, 0.5758, 0.116], ["F", "1a", 0.0648, 0.2899, 0.9604], ["F", "1a", 0.0849, 0.7787, 0.2252], ["F", "1a", 0.1178, 0.0472, 0.5296], ["F", "1a", 0.1815, 0.4914, 0.3946], ["F", "1a", 0.1888, 0.762, 0.9057], ["F", "1a", 0.2053, 0.3045, 0.1642], ["F", "1a", 0.2261, 0.0891, 0.7778], ["F", "1a", 0.2441, 0.3903, 0.6911], ["F", "1a", 0.2735, 0.992, 0.0828], ["F", "1a", 0.2805, 0.7198, 0.5664], ["F", "1a", 0.3502, 0.4618, 0.9009], ["F", "1a", 0.3792, 0.6889, 0.2481], ["F", "1a", 0.3842, 0.199, 0.4781], ["F", "1a", 0.4348, 0.9413, 0.3254], ["F", "1a", 0.4749, 0.6575, 0.9536], ["F", "1a", 0.4844, 0.3915, 0.19], ["F", "1a", 0.518, -0.0018, 0.8255], ["F", "1a", 0.541, 0.149, 0.03], ["F", "1a", 0.5613, 0.2816, 0.7122], ["F", "1a", 0.5984, 0.5975, 0.5995], ["F", "1a", 0.6526, 0.9442, 0.4826], ["F", "1a", 0.6977, 0.2483, 0.3842], ["F", "1a", 0.7101, 0.566, 0.2821], ["F", "1a", 0.7242, 0.748, 0.7438], ["F", "1a", 0.7579, 0.9072, 0.1907], ["F", "1a", 0.7814, 0.2275, 0.0888], ["F", "1a", 0.8076, 0.5287, 0.9924], ["F", "1a", 0.8703, 0.8792, 0.8751], ["F", "1a", 0.8996, 0.1917, 0.7596], ["F", "1a", 0.9351, 0.4864, 0.6631], ["F", "1a", 0.9318, 0.3595, 0.4335], ["F", "1a", 0.9867, 0.0822, 0.2741], ["F", "1a", 0.9857, 0.8138, 0.5294]], "relaxed_in": "r²SCAN", "starting_structure": "a guess, made by putting other elements into another crystal's structure, and relaxing or resizing it with learned potentials"}, "values": {"host_band_gap_eV": 11.53, "stable_charges": [1, 0, -1], "further_charges_may_be_stable": true, "transition_levels": [{"charges": "+1/0", "above_valence_band_eV": 0.81, "below_conduction_band_eV": 10.72}, {"charges": "0/-1", "above_valence_band_eV": 3.45, "below_conduction_band_eV": 8.08}]}, "ground_state": {"method": "r²SCAN", "program": "our DFT code", "energy_above_hull_meV_per_atom": 0, "magnetic_order": "none"}, "notes_on_the_results": {"notes": ["Charges from +1 to −1 were calculated, in a supercell of 48 atoms whose images lie 9.6 Å apart. There, at one mean-value k-point, away from Γ, VASP relaxed twelve defect structures with PBEsol, and then, with r²SCAN, the best at each charge that the defect held. A relaxation stops, often at its first step in the second functional, once it is predicted to gain under 4 meV more in the first or 8 meV in the second, and that gain is counted. One that runs out of steps may have up to 50 meV left. The size correction (after Kumagai and Oba) uses a static permittivity of 13.8 to 17.8 by axis. Of three sites it is on the one that is lowest at a charge of −1, by 0.01 and 0.07 eV in PBEsol. Its other charges were started only there, and on another site its levels may differ. Of the six sites that La has, only three were calculated.", "As the Fermi level rises through the gap, the defect's charge goes from +1 to 0, then −1. (+1/0) lies 0.81 eV above the valence-band top and 10.72 eV below the conduction-band bottom. (0/−1) lies 3.45 eV above the valence-band top and 8.08 eV below the conduction-band bottom.", "Counting from the valence-band top, the study from r²SCAN's energies, in HSE06's gap of 8.3 eV, has (0/−1) at 2.38 eV. That puts (0/−1) 5.89 eV below HSE06's conduction-band bottom. That study's energy at a charge of 0 isn't plain r²SCAN's, whose self-interaction tends to spread a carrier. The trapped hole's energy is taken from its orbital, as calculated in the same structure without that carrier.", "At a charge of −1, it has 9 F at 2.58 to 2.89 Å, where La had 9 F at 2.40 to 2.69 Å. At a charge of 0, with one unpaired electron and 74% of the atoms' spin on one F, it has 9 F at 2.58 to 2.85 Å, where La had 9 F at 2.40 to 2.69 Å. At a charge of +1, it has 9 F at 2.52 to 2.76 Å, where La had 9 F at 2.40 to 2.69 Å, and one F atom has moved 2.0 Å towards the defect's site, and two F have formed a bond of 1.70 Å.", "At a charge of +1, DD-RSH-CAM leaves a force of 2.1 eV/Å, net of any in the perfect cell, on an atom, so that state might gain up to some tenths of an eV by relaxing. With self-interaction taken out, the study in r²SCAN traps a hole 2.38 eV from the valence-band top, at a charge of 0. Methods can differ by half an eV or more on such a carrier, even on one structure.", "Much of the conduction-band bottom lies on La, whose 4f levels r²SCAN misplaces, so the defect's levels are less sure than usual.", "No starting structure put a second hole into the first one's distortion, so a state with two may lie lower than any here, which would deepen its level or add one.", "In the study in r²SCAN, the last hole at a charge of +1 is bound hardly more deeply, if at all, than one that traps itself in the perfect crystal, which gains 1.97 eV with its self-interaction avoided. So it may belong or pass to the host, and that charge may not be stable. In our tests on seven alkali halides, DD-RSH-CAM's gap was within 0.45 eV of the measured one in five, and 0.8 and 1.3 eV too wide in the two fluorides. So this gap may be too wide, and levels may lie nearer one edge or both than is given."], "on_the_method": {"known_error": "This sort of defect wasn't checked systematically, but donors' levels deeper than 0.1 eV were 0.4 eV from measured ones on average, and anion vacancies' 0.2 eV."}}, "run_times": {"this_property": ["Our DFT code, r²SCAN DFPT permittivity and Born charges with their ground state (48 atoms, 12 k-points, further k-points of its own for the field's response): 83 s on 16 vCPUs (Intel Xeon).", "Our DFT code, RPA@r²SCAN dielectric matrix at one q-point with its ground state (48 atoms, 1 k-point, 3,275 empty bands, 100 eV screening cutoff): 1.8 min on 16 vCPUs (AMD EPYC).", "Our DFT code, DD-RSH-CAM single point (48 atoms, 8 k-points): 9.0 min on 32 vCPUs (Intel Xeon).", "Our DFT code, DD-RSH-CAM's screened stand-in single point with band energies (48 atoms, 8 k-points, bands at 1 k-point): 4.5 min on 32 vCPUs (AMD EPYC).", "Our DFT code, r²SCAN single point (48 atoms, 12 k-points): 8 s on 16 vCPUs (AMD EPYC).", "Our DFT code, HSE06 single point with band energies (48 atoms, 8 k-points, bands at 1 k-point): 7.0 min on 32 vCPUs (Intel Xeon).", "Our DFT code, r²SCAN single point with band energies (48 atoms, 3×3×3 k-mesh, bands at 4 k-points): 21 s on 16 vCPUs (Intel Xeon).", "Our DFT code, r²SCAN DFPT Γ-point phonons, permittivity and Born charges with their ground state (48 atoms, 12 k-points, further k-points of its own for the field's response): 6.0 min on 16 vCPUs (Intel Xeon).", "pydefect, finite-size charge corrections, 20 runs: 2 to 3 s each on 4 vCPUs, summing to 50 s.", "Its runs, timed or not, include those on the perfect crystal, and the semilocal search for the defect's structures."]}}